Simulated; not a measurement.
{"formula": "YMgAg", "space_group": "Pnma", "property": "optical response and colour of a metal", "method": {"name": "r²SCAN", "program": "dft", "known_error": "In our tests on 21 metals, its reflectance near 633 nm missed the measured one by 4 percentage points in the median, but by 19 to 28 in copper, TiN and AuAl₂, and in an earlier test by 38 in VN."}, "notes": ["The spectrum is that of independent particles, without local fields or spin–orbit coupling. The free electrons' damping isn't calculated, but taken as 0.1 eV. The transitions between bands are smeared by 0.1 eV, and their lifetimes, which would smooth peaks and dips, are left out.", "A reflectance is a flat surface's at normal incidence, and the colour is that of its mirror reflection in daylight. They and ε are means over polarisations. The film is free-standing and has that mean ε, and the sunlight is AM1.5G. The sphere is far smaller than the wavelength, and a value for a range is a mean over photon energy.", "r²SCAN puts the filled d bands of Ag too high, so any transitions from them begin too low, in a true metal by some tenths of an eV.", "The lowest plasmon is taken as the first energy at which ε₁ rises through zero with an ε₂ under 2, or under 5 if that zero is sharp. The strongest peak of energy loss can lie far higher. Over 8 eV ε₁ often grazes zero, so the plasmon can be many eV wide, and another zero could have counted. Its energy hasn't been tested against measurement."], "values": {"unscreened_plasma_energy_of_free_electrons_eV": 3.31, "least_unscreened_plasma_energy_over_polarisations_eV": 2.44, "polarisation_of_plasmon_and_onset": "along b", "lowest_plasmon_eV": 11.39, "interband_onset_eV": null, "reflectance_percent": {"450 nm": 53, "550 nm": 64, "633 nm": 70, "650 nm": 70}, "permittivity_at_633_nm": {"ε1": -13, "ε2": 12}, "interband_ε2": {"0.5 eV": 76, "0.75 eV": 62, "1 eV": 54, "1.25 eV": 41, "1.5 eV": 22, "2 eV": 11, "3 eV": 6.2, "5 eV": 5.1}, "plasmonic_quality_−ε1/ε2_at_633_nm": 1.0, "colour_CIELAB": {"L*": 84, "a*": 1, "b*": 11, "C*": 11}, "sunlight_absorbed_by_an_opaque_piece_percent": 32, "daylight_through_a_10_nm_film_percent": 38, "width_of_hyperbolic_range_eV": 0.0, "absorption_of_a_small_sphere_in_water_um2_per_um3": {"400 to 700 nm": 28, "700 to 1350 nm": 4.5}, "mean_interband_ε2_from_800_to_2500_nm": 50}, "structure": {"cell": {"a": 7.121, "b": 4.675, "c": 8.428}, "sites": [["Y", "4c", 0.037, 0.25, 0.1763], ["Mg", "4c", 0.1412, 0.25, 0.5569], ["Ag", "4c", 0.2575, 0.25, 0.8743]], "relaxed_in": "r²SCAN", "starting_structure": "a calculated one from the Alexandria database"}, "ground_state": {"method": "r²SCAN", "program": "dft", "energy_above_hull_meV_per_atom": 25, "magnetic_order": "none"}, "notes_on_the_results": {"notes": ["The free electrons' plasma energy is 3.31 eV (3.3 along a, 4.0 along b and 2.4 along c). The plasmon is given for light polarised along b, where the crystal conducts best. That polarisation's ε₁ first rises through zero at 3.03 eV, but with an ε₂ of 5.9 that is too damped to count as a plasmon. The lowest zero that is sharp, or has little loss, is the plasmon at 11.39 eV. By axis, the lowest plasmons are: none under 8 eV (a zero at 4.42 eV is too damped) along a, none under 8 eV (a zero at 3.03 eV is too damped) along b and 4.65 eV (a zero at 0.26 eV is too damped) along c.", "Up to 8 eV, the mean ε₂ of the transitions between bands has a local peak of 6.7 at 5.7 eV. For light polarised along b, the ε₂ of the transitions between bands is already over 1 at 0.3 eV, the lowest energy that is looked at, so no onset is given. A clear window, in which it stays under 1 just above the plasmon, is looked for only where the plasmon lies under 5 eV.", "At 633 nm, by axis, ε is −12 + 9.9i along a, −7.9 + 12i along b and −18 + 16i along c. Depending on the polarisation, it reflects 73% along a, 62% along b and 76% along c, a contrast of 14 points.", "Between 0.5 and 5 eV, a small sphere of it in water absorbs with its most prominent peak at 4.16 eV, where its cross-section for each volume is 98 μm² per μm³ and ε is −2.6 + 2.9i for the polarisation that absorbs most. The sphere's plasmon needs ε₁ near −3.5 and a small ε₂.", "From 0.3 eV, the lowest energy that is looked at, to 1.07 eV, ε₁ is negative for one polarisation and positive for another, and that is the widest of several such stretches. But to count as hyperbolic it has to be larger in size than ε₂ in both, and no such range is 0.05 eV wide. Within that stretch it comes nearest at 0.57 eV, where ε is −11 + 105i along a, −63 + 63i along b and 40 + 66i along c.", "The remaining notes are on the crystal's structure and ground state.", "The crystal lies 25 meV per atom above another structure of this formula, a measured one (COD 1509459) in space group P-62m."]}, "run_times": {"this_property": ["r²SCAN single point with independent-particle optics (12 atoms, 224 k-points, 112-point k-mesh for the optics, 181 bands, k·p interpolation between the k-points): 80 s on 4 vCPUs (AMD EPYC)."]}}